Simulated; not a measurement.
{"formula": "CsPbI3", "space_group": "Pnma", "property": "the gap and the moments in HISS, a hybrid with two range separations", "method": {"name": "a middle-range hybrid, starting from the crystal as relaxed in r²SCAN+rVV10", "program": "dft", "run_in": "HISS", "in_general": "HISS has exact exchange only at middle range (Lucero et al., 2012). Spin–orbit coupling and zero-point motion are left out. Allowing for those, in our tests it usually beat HSE06 in main-group semiconductors above 1.5 eV (tetrahedral ones mostly within 0.3), copper and silver halides, and wide-gap ionic crystals, though there it stays too narrow. Narrower gaps were too wide, and transition-metal oxides' by up to 3 eV. The DFT code gives the levels and the moments, and our own scripts find the band edges among them.", "caveats": ["Spin–orbit coupling, which is left out, may narrow this gap. In our tests on 186 insulators with lead, pooled over methods from PBE and r²SCAN to hybrids and G₀W₀, it took 0.3 eV off the gap in the median, and up to 1.4.", "The authors of HISS fitted its three parameters partly to the band gaps of a small set of solids, and this crystal may have been among them.", "Two forms have this group. This is the black perovskite, and the yellow form is calculated apart."]}, "notes": ["The DFT code calculated the crystal as relaxed in r²SCAN+rVV10, with no atom moved, in HISS, which has exact exchange only at middle range, on PBE: at most 36%, where two electrons are 0.8 Å apart, and none where they meet or are far apart."], "values": {"band_gap_by_HISS_in_eV": 2.46, "excess_of_the_least_direct_gap_over_the_band_gap_by_HISS_in_eV": 0}, "structure": {"cell": {"a": 9.057, "b": 12.462, "c": 8.275}, "sites": [["Cs", "4c", 0.09, 0.25, 0.4608], ["Pb", "4a", 0, 0, 0], ["I", "4c", 0.4975, 0.25, 0.5826], ["I", "8d", 0.1898, 0.5392, 0.6788]], "relaxed_in": "r²SCAN+rVV10", "starting_structure": "a measured one from the Crystallography Open Database"}, "notes_on_the_results": {"notes": ["Band gap (HISS): 2.46 eV, direct, at Γ. Spin–orbit coupling, which is left out, may narrow this gap. In our tests on 186 insulators with lead, pooled over methods from PBE and r²SCAN to hybrids and G₀W₀, it took 0.3 eV off the gap in the median, and up to 1.4. r²SCAN+rVV10's own gap is 2.06 eV, and direct."]}, "run_times": {"this_calculation": ["HISS single point with band energies (20 atoms, 8 k-points, bands at 1 k-point): 3.1 min on 32 vCPUs (Intel Xeon)."]}}